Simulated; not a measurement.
{"formula": "Hf3Mn2Zn", "space_group": "P4/mmm", "property": "optical response and colour of a metal", "method": {"name": "r²SCAN", "program": "dft", "known_error": "In our tests on 21 metals, its reflectance near 633 nm missed the measured one by 4 percentage points in the median, but by 19 to 28 in copper, TiN and AuAl₂, and in an earlier test by 38 in VN."}, "notes": ["The spectrum is that of independent particles, without local fields or spin–orbit coupling. The free electrons' damping isn't calculated, but taken as 0.1 eV. The transitions between bands are smeared by 0.1 eV, and their lifetimes, which would smooth peaks and dips, are left out.", "A reflectance is a flat surface's at normal incidence, and the colour is that of its mirror reflection in daylight. They and ε are means over polarisations. The film is free-standing and has that mean ε, and the sunlight is AM1.5G. The sphere is far smaller than the wavelength, and a value for a range is a mean over photon energy. The dip is the lowest clear local minimum from 390 to 750 nm, and its place is only rough.", "These are the figures of the magnetic order that is given, and can change much with that order. The plasma energy and colour can be far off if the moments are false.", "The lowest plasmon is taken as the first energy at which ε₁ rises through zero with an ε₂ under 2, or under 5 if that zero is sharp. The strongest peak of energy loss can lie far higher. Over 8 eV ε₁ often grazes zero, so the plasmon can be many eV wide, and another zero could have counted. Its energy hasn't been tested against measurement.", "The remaining notes are on the crystal's structure and ground state.", "r²SCAN can give a metal moments that are too large, or that the real one lacks, and can choose the wrong order.", "r²SCAN's large moments on Mn made several metals' volumes over 5% too large in our tests."], "caution": "The crystal's structure or ground state is in some doubt; see the notes after the results.", "structure": {"cell": {"a": 3.289, "c": 9.779}, "sites": [["Hf", "1a", 0, 0, 0], ["Hf", "2g", 0, 0, 0.3292], ["Mn", "2h", 0.5, 0.5, 0.1656], ["Zn", "1d", 0.5, 0.5, 0.5]], "relaxed_in": "r²SCAN", "starting_structure": "a calculated one from the Alexandria database"}, "values": {"unscreened_plasma_energy_of_free_electrons_eV": 4.12, "least_unscreened_plasma_energy_over_polarisations_eV": 2.33, "polarisation_of_plasmon_and_onset": "across c", "lowest_plasmon_eV": 16.17, "interband_onset_eV": null, "reflectance_percent": {"450 nm": 41, "550 nm": 45, "633 nm": 49, "650 nm": 49}, "permittivity_at_633_nm": {"ε1": 0.43, "ε2": 15}, "dip_in_reflectance": {"wavelength_nm": 500, "reflectance_percent": 41}, "interband_ε2": {"0.5 eV": 60, "0.75 eV": 46, "1 eV": 27, "1.25 eV": 21, "1.5 eV": 17, "2 eV": 15, "3 eV": 13, "5 eV": 10}, "colour_CIELAB": {"L*": 73, "a*": 4, "b*": 4, "C*": 6}, "sunlight_absorbed_by_an_opaque_piece_percent": 45, "daylight_through_a_10_nm_film_percent": 33, "width_of_hyperbolic_range_eV": 0.0, "absorption_of_a_small_sphere_in_water_um2_per_um3": {"400 to 700 nm": 16, "700 to 1350 nm": 7.1}, "mean_interband_ε2_from_800_to_2500_nm": 32}, "ground_state": {"method": "r²SCAN", "program": "dft", "energy_above_hull_meV_per_atom": 104, "magnetic_order": "ferrimagnetic", "kind_of_order_is_decided_in_this_method": false}, "notes_on_the_results": {"notes": ["The free electrons' plasma energy is 4.12 eV (4.8 across c and 2.3 along c). The plasmon is given for light polarised across c, where the crystal conducts best. That polarisation's ε₁ first rises through zero at 1.56 eV, but with an ε₂ of 16 that is too damped to count as a plasmon. The lowest zero that is sharp, or has little loss, is the plasmon at 16.17 eV.", "For light polarised across c, the ε₂ of the transitions between bands is already over 1 at 0.3 eV, the lowest energy that is looked at, so no onset is given. A clear window, in which it stays under 1 just above the plasmon, is looked for only where the plasmon lies under 5 eV.", "The absorption of a small sphere of it in water has no strong, clear peak between 0.5 and 5 eV, but rises to 49 μm² per μm³ by 5 eV. The sphere's plasmon needs ε₁ near −3.5 and a small ε₂.", "From 4.23 eV to 4.68 eV, ε₁ is negative for one polarisation and positive for another, and that is the widest of several such stretches. But to count as hyperbolic it has to be larger in size than ε₂ in both, and no such range is 0.05 eV wide. Within that stretch it comes nearest at 4.36 eV, where ε is 0.86 + 11i across c and −1.0 + 12i along c.", "The remaining notes are on the crystal's structure and ground state.", "The magnetic order is undecided, since the lowest states are too close to rank with confidence."]}, "run_times": {"this_property": ["r²SCAN single point with independent-particle optics (6 atoms, 864 k-points, 432-point k-mesh for the optics, 122 bands, k·p interpolation between the k-points, spin-polarised): 2.0 min on 4 vCPUs (AMD EPYC)."]}}